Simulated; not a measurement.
{"series": "Binding of Cl⁻, to give Au(I) with n × chloride, at a net charge of +1 − n", "what_changes": "the number of ligands, n", "about": "These values are gathered from the members' own records, and the series may have further members that aren't given here. A pair of members is compared in the methods that have both. The methods disagree on it if two put it in opposite orders, each by more than any stated margin, and it's otherwise too close to tell if one is within that margin. Signs are counted likewise. A percentage is null where the mean size is within the margin. Agreement between methods doesn't show that they're right.", "quantities": [{"quantity": "log₁₀ K of binding, with 12 outer waters", "methods_and_checks": ["Single points in def2-TZVPD and SMD water, with any CCSD(T) in a local approximation (DLPNO) and near its basis limit, on B3LYP-D4's structures and vibrations of the lowest forms that a learned potential proposed, at 25 °C. Any CCSD(T) has ωB97M-V's outer waters. All methods share their arrangements, which scatter by about 6 kJ/mol a solute, so small differences between members may be chance. Against 553 binding constants that were measured, or follow from measured constants, ωB97M-V's values with 12 outer waters were 2.5 powers of ten off on average (50% of their mean size), with a mean error of +1.8. The other methods' average misses were: PBE0-D3(BJ) 3.3, r²SCAN-D4 2.9, CCSD(T) 2.5 (on 131). Between like-charged cases that differ only in the ion or the ligand, the 2741 changes were off by 67% of their measured mean size, and 92% of the 1754 of a power of ten or more had the right sign. Within one oxidation state, the 2708 changes were off by 67% of their measured mean size, and 92% of the 1736 of a power of ten or more had the right sign. The check of ωB97M-V, whose marks were 2 powers of ten, 50% and 85%, was missed."], "members": [{"member": "n = 1", "note": "[Au(H₂O)₂]⁺ + Cl⁻ ⇌ [AuCl(H₂O)] + H₂O.", "ωB97M-V": 7.4, "PBE0-D3(BJ)": 7.2, "r²SCAN-D4": 6.5, "CCSD(T)": 10.0}, {"member": "n = 2", "note": "[AuCl(H₂O)] + Cl⁻ ⇌ [AuCl₂]⁻ + H₂O.", "ωB97M-V": 6.1, "PBE0-D3(BJ)": 5.9, "r²SCAN-D4": 5.3, "CCSD(T)": 7.4}], "agreement": {"margin": 0.5, "all methods": {"on_each_member's_sign": {"agree": 2, "disagree": 0}, "on_each_pair's_order": {"agree": 1, "disagree": 0}}, "PBE0-D3(BJ) against ωB97M-V": {"on_each_member's_sign": {"agree": 2, "disagree": 0}, "on_each_pair's_order": {"agree": 1, "disagree": 0}, "mean_difference": -0.2, "mean_absolute_difference_as_percent_of_the_mean_size": 3.0, "mean_absolute_difference_in_changes_between_members_as_percent_of_their_mean_size": 0.0}, "r²SCAN-D4 against ωB97M-V": {"on_each_member's_sign": {"agree": 2, "disagree": 0}, "on_each_pair's_order": {"agree": 1, "disagree": 0}, "mean_difference": -0.85, "mean_absolute_difference_as_percent_of_the_mean_size": 12.6, "mean_absolute_difference_in_changes_between_members_as_percent_of_their_mean_size": 7.7}, "CCSD(T) against ωB97M-V": {"on_each_member's_sign": {"agree": 2, "disagree": 0}, "on_each_pair's_order": {"agree": 1, "disagree": 0}, "mean_difference": 1.95, "mean_absolute_difference_as_percent_of_the_mean_size": 28.9, "mean_absolute_difference_in_changes_between_members_as_percent_of_their_mean_size": 100.0}}}, {"quantity": "log₁₀ K of binding, with no outer waters", "methods_and_checks": ["Single points in def2-TZVPD and SMD water, with any CCSD(T) in a local approximation (DLPNO) and near its basis limit, on B3LYP-D4's structures and vibrations of the lowest forms that a learned potential proposed, at 25 °C. Each species' form was chosen by ωB97M-V, allowing for outer waters, and so needn't be its lowest without them, or in another method. Against 553 binding constants that were measured, or follow from measured constants, ωB97M-V's values with no outer waters were 9.3 powers of ten off on average (185% of their mean size), with a mean error of +9.3. The other methods' average misses were: PBE0-D3(BJ) 10.0, r²SCAN-D4 10.1, LC-ωPBE-D3(BJ) 10.4, CCSD(T) 9.1 (on 188). Between like-charged cases that differ only in the ion or the ligand, the 2741 changes were off by 121% of their measured mean size, and 93% of the 1754 of a power of ten or more had the right sign. Within one oxidation state, the 2708 changes were off by 120% of their measured mean size, and 93% of the 1736 of a power of ten or more had the right sign. The check of ωB97M-V, whose marks were 2 powers of ten, 50% and 85%, was missed."], "members": [{"member": "n = 1", "note": "[Au(H₂O)₂]⁺ + Cl⁻ ⇌ [AuCl(H₂O)] + H₂O.", "ωB97M-V": 18.1, "PBE0-D3(BJ)": 19.7, "r²SCAN-D4": 19.7, "LC-ωPBE-D3(BJ)": 18.6, "CCSD(T)": 20.7}, {"member": "n = 2", "note": "[AuCl(H₂O)] + Cl⁻ ⇌ [AuCl₂]⁻ + H₂O.", "ωB97M-V": 14.1, "PBE0-D3(BJ)": 15.3, "r²SCAN-D4": 15.2, "LC-ωPBE-D3(BJ)": 14.7, "CCSD(T)": 15.4}, {"member": "n = 3", "note": "[AuCl₂]⁻ + Cl⁻ ⇌ [AuCl₃]²⁻.", "ωB97M-V": -9.2, "PBE0-D3(BJ)": -10.8, "r²SCAN-D4": -10.8, "LC-ωPBE-D3(BJ)": -10.7, "CCSD(T)": -12.5}], "agreement": {"margin": 0.5, "all methods": {"on_each_member's_sign": {"agree": 3, "disagree": 0}, "on_each_pair's_order": {"agree": 3, "disagree": 0}}, "PBE0-D3(BJ) against ωB97M-V": {"on_each_member's_sign": {"agree": 3, "disagree": 0}, "on_each_pair's_order": {"agree": 3, "disagree": 0}, "mean_difference": 0.4, "mean_absolute_difference_as_percent_of_the_mean_size": 10.6, "mean_absolute_difference_in_changes_between_members_as_percent_of_their_mean_size": 11.7}, "r²SCAN-D4 against ωB97M-V": {"on_each_member's_sign": {"agree": 3, "disagree": 0}, "on_each_pair's_order": {"agree": 3, "disagree": 0}, "mean_difference": 0.367, "mean_absolute_difference_as_percent_of_the_mean_size": 10.4, "mean_absolute_difference_in_changes_between_members_as_percent_of_their_mean_size": 11.7}, "LC-ωPBE-D3(BJ) against ωB97M-V": {"on_each_member's_sign": {"agree": 3, "disagree": 0}, "on_each_pair's_order": {"agree": 3, "disagree": 0}, "mean_difference": -0.133, "mean_absolute_difference_as_percent_of_the_mean_size": 6.3, "mean_absolute_difference_in_changes_between_members_as_percent_of_their_mean_size": 7.7}, "CCSD(T) against ωB97M-V": {"on_each_member's_sign": {"agree": 3, "disagree": 0}, "on_each_pair's_order": {"agree": 3, "disagree": 0}, "mean_difference": 0.2, "mean_absolute_difference_as_percent_of_the_mean_size": 17.4, "mean_absolute_difference_in_changes_between_members_as_percent_of_their_mean_size": 21.6}}}, {"quantity": "the product's shortest bond from the centre to that ligand, in Å", "methods_and_checks": ["B3LYP-D4 in C-PCM water, with no outer waters. Each species' form was chosen by ωB97M-V, allowing for outer waters, and so needn't be its lowest without them, or in another method."], "members": [{"member": "n = 1", "note": "In [AuCl(H₂O)].", "B3LYP-D4": 2.28}, {"member": "n = 2", "note": "In [AuCl₂]⁻.", "B3LYP-D4": 2.321}, {"member": "n = 3", "note": "In [AuCl₃]²⁻.", "B3LYP-D4": 2.526}]}]}